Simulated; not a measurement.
{"formula": "CuAl2Te3I", "space_group": "Cm", "property": "orbital make-up of the electronic states", "method": {"name": "r²SCAN+rVV10, with Löwdin's projections of the states", "program": "our DFT code", "known_error": "In our tests on 61 crystals, our DFT code and VASP agreed within 0.05 eV on a centre and 1 point on a share nine times in ten, but another choice of orbitals often changes a share by 10 to 60% of itself, and typically moves a centre by 0.1 eV, or by 0.3 for an early metal's d and 0.7 for a metal's p."}, "notes": ["Our DFT code projects the states on free atoms' orbitals, made orthogonal by Löwdin's method, and our own script averages over energy, so counts and shares are approximate.", "A shell's centre is the mean energy of the middle 80% of its filled states, over all its element's atoms, and its marks are the means around their 10% and 90% points. Its count includes its share of the bonds, so a formally empty shell has one too.", "Energies are from the valence-band top, and states are counted down to −12 eV, or −17 for Al 3p, Te 5s, Te 5p and I 5p. A shell may have gaps between its marks, so its centre is a mean and needn't be a level. Weight in a distant band can pull a mark far out, and the centre too.", "The shares of the highest filled and the lowest empty state are means over any states that are degenerate with them. Those within 0.3 eV can differ, since a flatter band nearby can outweigh that state.", "These states are calculated without spin–orbit coupling, which would split I 5p and Te 5p.", "The remaining notes are on the crystal's structure and ground state.", "r²SCAN binds monovalent Cu in halides too weakly against divalent Cu and the metal, by 0.3 to 0.5 eV for each Cu atom in our tests against measurement. So it makes the real CuCl, CuBr and CuI unstable, and halides with less Cu too stable.", "r²SCAN+rVV10 puts Cu's and Ag's filled d levels too high, so such a compound's gap is typically 0.6 to 1.1 eV too narrow, and can close."], "caution": "Some of these results are doubtful; see the notes after them.", "values": {"filled_shells": {"Cu 3d": {"electrons_per_atom": 9.9, "centre_eV": -1.94, "lower_mark_eV": -3.3, "upper_mark_eV": -0.9}, "Al 3p": {"electrons_per_atom": 1.8, "centre_eV": null, "lower_mark_eV": null, "upper_mark_eV": -2.0}, "Te 5s": {"electrons_per_atom": 1.7, "centre_eV": -11.68, "lower_mark_eV": -12.4, "upper_mark_eV": -7.7}, "Te 5p": {"electrons_per_atom": 4.5, "centre_eV": -3.15, "lower_mark_eV": -5.6, "upper_mark_eV": -1.0}, "I 5p": {"electrons_per_atom": 5.3, "centre_eV": -3.34, "lower_mark_eV": -5.3, "upper_mark_eV": -1.5}}, "shares_within_0.3_eV_of_the_valence_band_top_percent": {"Te 5p": 55, "Cu 3d": 37, "I 5p": 4, "Al 3p": 2, "the rest": 3}, "shares_within_0.3_eV_of_the_conduction_band_bottom_percent": {"Al 3p": 26, "Te 5p": 19, "Te 5s": 8, "I 5p": 4, "Cu 3d": 1, "the rest": 43}, "shares_of_the_highest_filled_state_percent": {"Te 5p": 58, "Cu 3d": 35, "I 5p": 4, "Al 3p": 1, "the rest": 2}, "shares_of_the_lowest_empty_state_percent": {"Te 5p": 21, "Al 3p": 21, "Te 5s": 8, "I 5p": 3, "Cu 3d": 1, "the rest": 47}}, "structure": {"cell": {"a": 13.944, "b": 4.189, "c": 7.41, "beta": 98.9}, "sites": [["Cu", "2a", 0, 0, 0], ["Al", "2a", 0.2529, 0, 0.7468], ["Al", "2a", 0.5008, 0, 0.4967], ["Te", "2a", 0.4428, 0, 0.8186], ["Te", "2a", 0.6941, 0, 0.5381], ["Te", "2a", 0.9359, 0, 0.3045], ["I", "2a", 0.192, 0, 0.0546]], "relaxed_in": "r²SCAN+rVV10", "starting_structure": "a calculated one, made by putting other elements into a structure from the Materials Project or the Crystallography Open Database and relaxing it with the learned potential PET-OMat"}, "ground_state": {"method": "r²SCAN+rVV10", "program": "our DFT code", "energy_above_hull_meV_per_atom": 23, "magnetic_order": "none"}, "notes_on_the_results": {"notes": ["Part of Al 3p lies far down, among the s bands, which pull its lower mark down to −12.1 eV, and can pull its centre too, which comes out at −5.49 eV, so neither is given as a value.", "The rest of the states lies in shells that aren't named, such as most elements' outer s, or in no orbital, as between the atoms. At the conduction-band bottom it is so large that the named shells are a poor description. Most metals' empty p shells aren't projected on, so their neighbours' counts and shares take in part of that weight."]}, "run_times": {"this_property": ["Our DFT code, r²SCAN+rVV10 single point with density of states (7 atoms, 144 k-points, 1,568-point k-mesh for the density of states): 99 s on 16 vCPUs (Intel Xeon)."]}}